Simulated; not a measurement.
{"formula": "Sc6TeO12", "space_group": "R-3", "property": "doping limits", "method": {"name": "r²SCAN supercells of the charged native defects, at one k-point, corrected for their size, and set against HSE06's band edges", "program": "VASP 6.6.1, with our DFT code for the band edges and the permittivity, and pydefect 0.10.1 for the correction", "known_error": "Where two crystals' limits differed by 0.75 eV or more, the one with the lower value had reached the higher measured carrier density in 26 of 26 p-type pairs, mostly against three oxides, and 36 of 47 n-type ones, and in wide gaps the limits can be too hopeful by 0.7 eV or more."}, "notes": ["The limits are from vacancies of Sc, Te and O; the vacancy of a whole TeO₆ ion; interstitial Sc, Te and O; the antisites O on Sc, O on Te, Sc on O, Te on O, Te on Sc and Sc on Te. Net charges are in brackets, with any spin. With its electrons paired, each is taken at its usual charges, or, if it has none, at growing charges of both signs, up to one that is too great for it, and beyond 4 only as far as its ions' full charges lead. Unpaired electrons are tried where one of those states has a level for them. A listed state needn't be the defect's stable one anywhere in the gap, and at a high charge may include carriers that the host traps beside it. No molecular ion was calculated as an interstitial. The supercell has 114 atoms, and its images lie 11.1 Å apart. There, at one mean-value k-point, away from Γ, VASP relaxed 116 defect structures with PBEsol, and then, with r²SCAN, each defect's best at each charge that it held. A relaxation stops, often at its first step in the second functional, once it is predicted to gain under 4 meV more in the first or 8 meV in the second, and that gain is counted. One that runs out of steps may have up to 50 meV left. The size correction (after Kumagai and Oba) uses a static permittivity of 17.1 to 18.2 by axis.", "A limit is the Fermi level at which the first of these native defects costs nothing, and says nothing of whether a dopant dissolves or is shallow.", "The remaining notes are on the crystal's structure and ground state.", "The gap in r²SCAN is typically 20 to 30% too narrow, by our tests."], "caution": "Some of these results are doubtful; see the notes after them.", "structure": {"cell": {"a": 9.253, "c": 8.734}, "sites": [["Sc", "18f", 0.0342, 0.2491, 0.64], ["Te", "3a", 0, 0, 0], ["O", "18f", 0.0252, 0.2182, 0.3959], ["O", "18f", 0.0286, 0.1881, 0.8821]], "relaxed_in": "r²SCAN", "starting_structure": "a calculated one from the Materials Cloud three-dimensional crystals database, as copied in the data set Massive Atomic Diversity"}, "values": {"host_band_gap_eV": 5.4, "p_type_limit_above_valence_band_eV": 1.58, "n_type_limit_below_conduction_band_eV": 1.68, "growth_for_these_limits": "the best for each doping", "are_only_lower_bounds": true}, "ground_state": {"method": "r²SCAN", "program": "our DFT code", "energy_above_hull_meV_per_atom": 0, "magnetic_order": "none"}, "notes_on_the_results": {"notes": ["Aligned by the mean electrostatic potential, HSE06's valence-band top lies 0.71 eV below r²SCAN's, and its conduction-band bottom 0.44 eV above r²SCAN's, whose gap is 4.26 eV with the supercell's settings. These values leave out spin–orbit coupling, which hardly changes the ground state's gap. The chemical potentials are bounded by the crystal's competing phases, calculated in our DFT code with r²SCAN at 0 K, and by O₂ at 1000 K and 1 bar, with free energies from CODATA and the NIST-JANAF tables. Any lower form of its own formula is ignored.", "p-type limit: 1.58 eV, counted from the valence-band top into the gap. With the Fermi level there, Te on Sc (3+) costs nothing. This is in the growth that favours p-type doping most, with chemical potentials, counted from the elements at 0 K, of −7.99 eV for Sc, −2.11 eV for Te and −1.10 eV for O, in equilibrium with O₂ gas at 1000 K and 1 bar and solid Sc₂O₃ from the Materials Project.", "In that growth, with the Fermi level at the valence-band top, the formation energies, in the order in which the donors would pin it, are −4.73 eV for Te on Sc (3+), −2.57 eV for the O vacancy (2+), −2.46 eV for Te on Sc (2+, spin 1/2), −5.59 eV for interstitial Te (6+), −5.43 eV for the TeO₆ vacancy (6+), −2.60 eV for interstitial Sc (3+), −4.23 eV for Te on O (6+), −2.93 eV for interstitial Te (5+, spin 1/2), −0.50 eV for Te on Sc (+), −1.55 eV for interstitial Te (4+), −1.55 eV for Sc on O (5+), −0.94 eV for Te on O (5+, spin 1/2), 0.01 eV for Sc on O (4+, spin 1/2), 0.03 eV for Te on O (4+), 1.76 eV for Sc on O (3+), 2.03 eV for Te on O (3+, spin 1/2), 2.18 eV for interstitial Te (3+, spin 1/2), 5.17 eV for O on Sc (3+, spin 2), 4.27 eV for Te on O (2+), 4.55 eV for Sc on O (2+, spin 1/2), 4.99 eV for O on Sc (2+, spin 3/2), 8.71 eV for O on Te (3+, spin 3/2), 5.75 eV for O on Sc (+, spin 1), 6.56 eV for Sc on O (+), 13.54 eV for O on Te (2+), 7.64 eV for Te on O (+, spin 1/2) and 9.91 eV for O on Te (+, spin 3/2). Where a defect costs more at a greater charge, by these energies it never takes that charge with the Fermi level in the gap. For a lower form of Sc on O (5+) there is only a rough estimate from PBEsol, by which it would pin the Fermi level later. Te on Sc (3+) has 6 O at 1.88 to 2.04 Å, where Sc had 6 O at 2.04 to 2.22 Å.", "n-type limit: 1.68 eV, counted from the conduction-band bottom into the gap. With the Fermi level there, Sc on Te (3−) costs nothing. This is in the growth that favours n-type doping most, with chemical potentials, counted from the elements at 0 K, of −7.27 eV for Sc, 0.00 eV for Te and −1.64 eV for O, in equilibrium with elemental Te and solid Sc₂Te₅O₁₃ from the Materials Project.", "In that growth, with the Fermi level at the conduction-band bottom, the formation energies, in the order in which the acceptors would pin it, are −5.04 eV for Sc on Te (3−), −4.28 eV for the Sc vacancy (3−), −2.42 eV for interstitial O (2−), −3.54 eV for interstitial O (3−, spin 1/2), −5.76 eV for the Te vacancy (6−), −2.96 eV for the Te vacancy (5−, spin 1/2), −0.96 eV for Sc on Te (2−, spin 1/2), −1.41 eV for O on Sc (3−), −0.68 eV for the Sc vacancy (2−, spin 1/2), 1.13 eV for O on Te (4−), 1.36 eV for O on Sc (2−, spin 1/2), 2.97 eV for Te on O (4−), 0.93 eV for interstitial O (−, spin 1/2), 3.40 eV for O on Te (3−, spin 1/2), 4.30 eV for Te on O (3−, spin 1/2), 4.81 eV for Sc on O (3−), 5.29 eV for Te on O (2−), 6.72 eV for O on Te (2−), 4.58 eV for O on Sc (−), 7.05 eV for Te on O (−, spin 1/2), 7.51 eV for Sc on O (−) and 10.33 eV for O on Te (−, spin 1/2). Sc on Te (3−) has 6 O at 2.09 Å, where Te had 6 O at 1.92 Å.", "HSE06 often falls short in a gap this wide. DD-RSH-CAM, a hybrid whose exact exchange follows the crystal's screening in r²SCAN, puts the band edges 6.7 eV apart, by our DFT code and without spin–orbit coupling. In oxides that is often 0.5 eV or more too wide. With its edges in place of HSE06's, the same defects would give a p-type limit of 2.34 eV and an n-type limit of 2.19 eV. In our tests on four oxides and nitrides, published n-type limits lay within about 0.2 eV of DD-RSH-CAM's, and three p-type ones between the two hybrids'.", "O on Te (4+), Te on O (8+) and Te on O (7+) are left out, since each doesn't hold that charge here, and takes electrons from the valence band or from distant atoms. Sc on O (2−) is left out, since it doesn't hold that charge here, and gives electrons to the conduction band or to distant atoms. O on Sc (5−), O on Te (6−) and O on Te (8−) are left out, since each gave no energy, so a limit may in truth lie deeper in the gap. Whether a defect holds a charge was tested only in PBEsol or r²SCAN, so a state that is left out might be held with the Fermi level between r²SCAN's band edge and HSE06's. One of the runs for each of Sc on O (+), O on Sc (3−), O on Te (4−), Sc on O (−), Sc on O (3−), Te on O (2−) and Te on O (4−) gave no usable energy, so a cheaper form may have been missed. A hole or an electron in a wide orbital that is made of a band's own states is taken to move with that band's edge from r²SCAN to HSE06. The formation energies above include that change, which is 0.71 eV for O on Sc (3+, spin 2) and 2.82 eV for O on Te (2+)."]}, "run_times": {"this_property": ["Our DFT code, HSE06 single point with band energies (19 atoms, 3×3×3 k-mesh, bands at 5 k-points): 76 s on 16 vCPUs (AMD EPYC).", "Our DFT code, r²SCAN single point with band energies (19 atoms, 100 k-points, bands at 4 k-points): 11 s on 4 vCPUs (AMD EPYC).", "Our DFT code, r²SCAN DFPT Γ-point phonons, permittivity and Born charges with their ground state (19 atoms, 54 k-points, further k-points of its own for the field's response): 33 s on 16 vCPUs (AMD EPYC).", "pydefect, finite-size charge corrections, 155 runs: 2 to 4 s each on 4 vCPUs, summing to 6.2 min.", "Our DFT code, r²SCAN DFPT permittivity and Born charges with their ground state (19 atoms, 54 k-points, further k-points of its own for the field's response): 12 s on 16 vCPUs (AMD EPYC).", "Our DFT code, RPA@r²SCAN dielectric matrix at one q-point with its ground state (19 atoms, 4 k-points, 901 empty bands, 150 eV screening cutoff): 17 s on 16 vCPUs (AMD EPYC).", "Our DFT code, DD-RSH-CAM single point (19 atoms, 3×3×3 k-mesh): 29 s on 16 vCPUs (AMD EPYC).", "Our DFT code, DD-RSH-CAM's screened stand-in single point with band energies (19 atoms, 3×3×3 k-mesh, bands at 5 k-points): 1.8 min on 16 vCPUs (Intel Xeon).", "Its runs, timed or not, include those on the perfect crystal, and any on an element, but not those behind its hull of competing phases."]}}